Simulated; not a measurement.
{"formula": "Ba3NpF10", "space_group": "Cmcm", "property": "lattice thermal conductivity", "of": {"temperature_K": 300}, "method": {"name": "harmonic phonons by finite displacements in r²SCAN", "program": "Our DFT code for the forces and phonopy 4.13 for the interpolation, with our own scripts for the force constants and sums", "known_error": "In our tests of r²SCAN, 11 of 136 crystals with a measured structure had an imaginary mode, and in 7 crystals whose lowest mode was at 20i to 73i cm⁻¹, VASP's lay within 9 cm⁻¹ of it."}, "notes": ["Wavevectors q are in the reciprocal axes of the conventional cell. After ≡ comes the shortest equivalent one.", "The vibrations are calculated without spin–orbit coupling, which can shift them with such heavy atoms.", "We haven't tested the vibrations of any compound of Np, Pu, Am or Cm against measurement.", "The remaining notes are on the crystal's structure and ground state.", "A partly filled 5f shell has several states in r²SCAN, and a calculation can end in one that is up to 0.1 eV per atom above the lowest, with another gap and another ranking of the magnetic orders.", "The ground state's moments on neptunium are the spins alone, without the orbital moments that spin–orbit coupling brings. The real moments on neptunium, and their order, may be quite different, or they may vanish.", "r²SCAN puts the filled 5f levels of neptunium too high and the empty ones too low, so the real gap may be much wider than r²SCAN's, as it was by 1.5 to 2 eV in our tests of three dioxides.", "With spin–orbit coupling a gap in r²SCAN is usually too narrow, so it needn't be nearer the real one than the gap without.", "r²SCAN can choose the wrong magnetic order, or give one to a crystal that really has none."], "caution": "Some of these results are doubtful; see the notes after them.", "values": {"conductivity_W_per_m_K": null}, "structure": {"cell": {"a": 11.145, "b": 13.412, "c": 6.277}, "sites": [["Ba", "4c", 0, 0.1092, 0.25], ["Ba", "8g", 0.2163, 0.3897, 0.25], ["Np", "4c", 0, 0.6802, 0.25], ["F", "8e", 0.1362, 0, 0], ["F", "8f", 0, 0.4002, 0.0537], ["F", "8g", 0.1703, 0.5893, 0.25], ["F", "16h", 0.1236, 0.227, 0.5285]], "relaxed_in": "r²SCAN", "starting_structure": "a guess, made by putting other elements into another crystal's structure, and relaxing or resizing it with learned potentials"}, "ground_state": {"method": "r²SCAN", "program": "our DFT code", "energy_above_hull_meV_per_atom": 0, "magnetic_order": "ferromagnetic", "kind_of_order_is_decided_in_this_method": false}, "notes_on_the_results": {"notes": ["No conductivity was calculated, since the Boltzmann equation needs every phonon to be real.", "There are imaginary modes at 3 of the 6 wavevectors that were calculated. The lowest calculated mode is 50i cm⁻¹ at the zone-boundary point q = (1, 0, 0) ≡ (0, 1, 0). It has 97% of its kinetic energy on F. F moves furthest. So the crystal would distort at 0 K, unless zero-point motion prevents it. Heat can make such a structure stable, which harmonic phonons can't show.", "The remaining notes are on the crystal's structure and ground state.", "The magnetic order is undecided, since the lowest states are too close to rank with confidence."]}, "run_times": {"this_property": ["Our DFT code, r²SCAN single point, 105 runs (spin-polarised): from 47 s (28 atoms, 64 k-points) to 23 min (56 atoms, 32 k-points) on 16 vCPUs, summing to 16 h.", "Our DFT code, r²SCAN single point, 4 runs (56 atoms, 32 k-points, spin-polarised): 23 to 34 min each on 32 vCPUs (Intel Xeon), summing to 1.7 h.", "Our DFT code, r²SCAN single point, with its SCF unconverged, 2 runs (56 atoms, 32 k-points, spin-polarised): 13 to 38 min each on 16 vCPUs.", "Our DFT code, PBEsol+U single point, 2 runs (28 atoms, 24 k-points, spin-polarised): 61 to 79 s each on 4 vCPUs (Intel Xeon).", "Our DFT code, PBEsol+U single point (28 atoms, 90 k-points, spin-polarised): 30 s on 16 vCPUs (Intel Xeon).", "Our DFT code, PBEsol+U search for the lowest filling of the orbitals (28 atoms, 8 k-points, spin-polarised, light settings): 3.5 min on 4 vCPUs (Intel Xeon).", "Our DFT code, PBEsol+U relaxation (28 atoms, 24 k-points, spin-polarised, 6 steps): 33 s on 16 vCPUs (AMD EPYC).", "Our DFT code, PBEsol+U single point with band energies, 2 runs (28 atoms, 90 k-points, spin-polarised): 39 s (bands at 15 k-points) and 56 s (bands at 48 k-points) on 16 vCPUs (Intel Xeon).", "Our DFT code, PBEsol+U DFPT permittivity and Born charges with their ground state (28 atoms, 24 k-points, spin-polarised): 3.0 min on 16 vCPUs (AMD EPYC).", "phonopy, phonon spectrum and thermal properties from given force constants (28 atoms): 8 s on 4 vCPUs (AMD EPYC).", "phonopy, phonon density of states from given force constants (28 atoms): 4 s on 4 vCPUs (AMD EPYC).", "Together these used 334 vCPU-hours."]}}